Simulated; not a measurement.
{"formula": "Na2CuH3", "space_group": "Cmce", "property": "relaxed structure and formation energy", "method": {"name": "r²SCAN", "program": "dft", "known_error": "On compounds other than oxides and halides in our tests, it missed measured formation enthalpies by 0.06 eV per atom and volumes by 1.6% on average. Its competing phases and elements may have used any of our builds. Put on one zero, their energies agreed within 0.13 meV per atom in nine of ten, but about one magnetic run in fifty ended in another state."}, "notes": ["A learned potential took the relaxation's first steps, and DFT finished it. No distortion of lower symmetry was looked for, except any that an order of spins or orbitals brings, so the crystal may be unstable against one.", "The hull is built from a list of measured and predicted phases of these elements, in the same method. Most of those were relaxed by a learned potential and then loosely by DFT, which in a few left the potential's cell as it was.", "In our tests the cohesive energies of 22 transition metals missed by 0.4 eV per atom on average, and a compound carries its elements' errors in proportion.", "The formation energy leaves out zero-point energy, which matters with so much hydrogen.", "A label such as Na1 counts that element's sites, in the structure's order.", "The formation energy is relative to bcc Na, fcc Cu and H₂ molecules.", "The gap in r²SCAN is typically 20 to 30% too narrow, by our tests."], "caution": "Some of these results are doubtful; see the notes after them.", "values": {"formation_energy_eV_per_atom": -0.225, "energy_above_hull_meV_per_atom": 0, "cohesive_energy_eV_per_atom": 2.4, "band_gap_eV": 2.89, "gap_is_direct": false, "least_direct_gap_eV": 2.91, "density_g_per_cm3": 2.62, "volume_Å3_per_atom": 11.87, "magnetic_order": "none", "dimensions_of_bonding": 3, "is_polar": false, "nearest_neighbours_Å": {"Cu–H": 1.63, "Na–H": 2.29}, "neighbours": {"Na1": "5 H at 2.29 to 2.60 Å [distorted NaH₅ square pyramid]", "Na2": "7 H at 2.39 to 2.54 Å", "Cu": "4 H (1 at 1.63, 1 at 1.64 and 2 at 1.66 Å) [CuH₄ tetrahedron, angles 100 to 118°]", "H1": "2 Cu at 1.66 Å (140° apart) and 2 Na at 2.45 Å", "H2": "1 Cu at 1.63 Å and 5 Na at 2.42 to 2.57 Å", "H3": "1 Cu at 1.64 Å and 5 Na at 2.29 to 2.60 Å"}, "shortest_distances_of_other_pairs_Å": {"Na–Cu": 2.82, "Cu–Cu": 3.12, "Na–Na": 3.12}, "lowest_mixture_of_other_formulas": [{"formula": "NaH", "space_group": "Fm-3m", "share_of_atoms": 0.667, "formation_energy_eV_per_atom": -0.288, "structure_is_from": "the Materials Project"}, {"formula": "Cu", "share_of_atoms": 0.167}, {"formula": "H2", "share_of_atoms": 0.167}], "energy_above_that_mixture_meV_per_atom": -33}, "structure": {"cell": {"a": 5.058, "b": 9.865, "c": 11.423}, "sites": [["Na", "8f", 0, 0.0472, 0.1527], ["Na", "8f", 0, 0.1508, 0.5708], ["Cu", "8f", 0, 0.2462, 0.3298], ["H", "8e", 0.25, 0.303, 0.25], ["H", "8f", 0, 0.0868, 0.366], ["H", "8f", 0, 0.1553, 0.9456]], "relaxed_in": "r²SCAN", "before_relaxation": {"source": "a guess, made by putting other elements into another crystal's structure, and relaxing or resizing it with learned potentials", "space_group": "Cmce", "cell": {"a": 5.103, "b": 9.838, "c": 11.501}, "sites": [["Na", "8f", 0, 0.0509, 0.1505], ["Na", "8f", 0, 0.1477, 0.5735], ["Cu", "8f", 0, 0.2446, 0.3339], ["H", "8e", 0.25, 0.2891, 0.25], ["H", "8f", 0, 0.083, 0.3684], ["H", "8f", 0, 0.154, 0.9467]]}}, "notes_on_the_results": {"notes": ["Through its 5 H, Na1 shares edges with 7 Na, and corners with 6 Na (Na–H–Na 77 to 174°) and 5 Cu. Through its 7 H, Na2 shares edges with 7 Na and 4 Cu, and corners with 8 Na and 1 Cu. Through its 4 H, Cu shares edges with 4 Na, and corners with 6 Na and 2 Cu (Cu–H–Cu 140°).", "Learned potentials relaxed some other structures of this formula and put them higher, and DFT didn't calculate them, so one may still be lower.", "No moments survive from a start with parallel spins.", "The band gap is indirect, from Γ to a point near k = (0.45, 0.18, 0). The least direct gap lies at Γ. Here k is in the reciprocal axes of the conventional cell."]}, "run_times": {"relaxation_and_ground_state": ["The learned potential PET-MAD, first guess at the structure, which DFT may not use (24 atoms): 12 s on 4 vCPUs (Intel Xeon).", "r²SCAN single point (24 atoms, 30 k-points, spin-polarised): 29 s on 4 vCPUs (Intel Xeon).", "r²SCAN single point (24 atoms, 144 k-points): 7 s on 16 vCPUs (AMD EPYC).", "r²SCAN relaxation (24 atoms, 30 k-points, 6 steps): 5 s on 16 vCPUs (AMD EPYC).", "r²SCAN single point with band energies (24 atoms, 30 k-points, bands at 73 k-points): 10 s on 16 vCPUs (Intel Xeon).", "r²SCAN single point with band energies, 2 runs (24 atoms, 30 k-points): 19 s (bands at 14 k-points) and 19 s (bands at 10 k-points) on 4 vCPUs (Intel Xeon).", "Together these used 11 vCPU-minutes."]}}